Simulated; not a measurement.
{"title": "A matched pair for the selective deposition of Ru: Ru(cymene)(chd), with SiMe₂(NMe₂)₂ as the inhibitor, on TiN(100) and on SiO₂", "precursor": "Ru(cymene)(chd) [(1,3-cyclohexadiene)(p-cymene)ruthenium]", "inhibitor": "SiMe₂(NMe₂)₂ [bis(dimethylamino)dimethylsilane]", "co-reactant": "H₂ [hydrogen]", "series": ["Selective deposition: each precursor, after SiMe₂(NMe₂)₂ [bis(dimethylamino)dimethylsilane], on two surfaces. The first is bare TiN(100), and the second is amorphous SiO₂ with 4.1 OH per nm²", "Selective deposition: Ru(cymene)(chd) [(1,3-cyclohexadiene)(p-cymene)ruthenium], after each inhibitor, on two surfaces. The first is bare TiN(100), and the second is amorphous SiO₂ with 4.1 OH per nm²"], "method": "Plane-wave PAW DFT, on periodic slabs. Learned potentials quenched any glass and proposed the poses and paths, and r²SCAN+rVV10 refined the lowest, so it gives the structures, bond lengths and charges. The other functionals' energies are single points on those structures, with hybrids only where the slab has a gap. A lower pose or path may exist, and only a few sorts of first reaction were searched. On a layer those were up to three sorts at what is left of the surface, and one attack on the inhibitor.", "known_errors": "Such calculations failed our test of whether they predict a measured selectivity. A kinetic rule, which we fixed beforehand, turned their energies into a call of growth on one surface, on the other, or with no selectivity. It was right for 22 of 50 published cases (44%), where always saying “no selectivity” is right for 25. Of the 25 selective cases it got 6 and had 3 backwards, and it called 9 of the other 25 selective. Where all the functionals agreed it was right for 19 of 38. On 24 further cases it got 11, as does that same guess. This tests the slabs, the energies and that rule together, and says nothing of any one energy's accuracy. The simpler comparisons of rates that are given here weren't tested themselves, and neither they nor the methods' agreement should be read as a forecast of whether or where a film grows. Each surface is one small, ideal patch, which is taken to stay as it is. A rate is that of the most reactive site that was found, however scarce, so a face with few such sites can seem as reactive as one with many. Steps, grain boundaries, dirt, later reactions, the precursor's decomposition in the gas and the growth of nuclei are left out, so a ratio of first steps' rates isn't a film's selectivity. This method's transition states missed our check against measurements: r²SCAN+rVV10 put 18 of 19, mostly of small molecules on silicon and metals, lower against the gas than experiments do, and was off by 0.38 eV on average (76% of their mean size, or 3.7 decades in a rate at 250 °C), and rev-vdW-DF2 by 0.30 eV (59%). A second check judged r²SCAN+rVV10's mean errors by pass marks that we fixed beforehand. Its measurements are mostly of small molecules, and its desorptions mostly of weakly bound ones, near 200 K. The 55 free-energy barriers to desorption from metals were 22% off, mostly too high, which passes, but is no better than guessing one value for all (rev-vdW-DF2 was 30% off, mostly too low, and misses). Without Au and Ag r²SCAN+rVV10's error is 32%, which would miss. The 31 on bare oxides and graphite were 18% off, which passes (rev-vdW-DF2 was 29% off, and misses). The 20 prefactors of desorption were 1.5 decades off, mostly too high, which only just passes, but is no better than guessing one value for all. The 16 free-energy barriers to a first reaction on metals were 26% off, mostly too low, which misses (rev-vdW-DF2 was 26% off, mostly too low, and misses). The 14 free-energy barriers to a layer's decomposition on metals were 51% off, mostly too high, which misses, and is no better than guessing one value for all (rev-vdW-DF2 was 50% off, and misses). The worst was four times too high, in a perfect layer that left its fragments no free site, and 3 more layers gave no value. The 10 chances that a precursor reacts at a collision were 4.2 decades off, too high in 8, which misses, and is no better than guessing one value for all (rev-vdW-DF2 was 4.0 decades off, too high in 8, and misses). About half of those references are our estimates from the dose that saturates a face, whereas the calculation is for its best site. The 12 chances that H₂ or CH₄ reacts at a collision with a metal were 1.6 decades off, too high in 12, which passes (rev-vdW-DF2 was 1.0 decades off, too high in 10, and passes). The 43 full layers' densities were 27% off, which misses. On metals the outcome was right for 42 of 43 molecules that react on heating, and 18 of 27 that leave whole, which misses. Another 5 of its slowest cases hadn't ended. No rate was checked for a precursor of Mo, Ru or Hf, on a native oxide, or for any precursor on a layer. The SiO₂ slab isn't in its lowest form. The values here count from the slab as it was prepared, unless they say otherwise.", "definitions": "Energies are electronic ones, in eV, with no zero-point term. A binding energy, a top and a reaction energy count from the surface and the molecule apart, and are negative where they lie lower. A reaction's top is its highest saddle, or what stands in for one, and its products may lie higher still. Its barrier is that top above the whole molecule's bound state, as it's given. No barrier was searched between that state and the gas or a path's start, so the desorption barrier is taken as the binding's size. A reaction's values are those of the site where its path was followed, and its product may lie lower at another. A table of the fastest reaction's rates takes each method's own fastest at each temperature. But on a layer each reaction's way in from the gas was followed too, and gives the top where it's the harder step. A layer's loss counts from the intact layer, with any co-reactant apart. It's that of one of the better-held molecules, so a weaker one may go sooner, and the last ones later. A method that has no value for it is given r²SCAN+rVV10's in the fates. Those and the uptakes are a freshly dosed layer's, before any co-reactant. A star marks what is bound to the surface, and ·H a molecule or ligand that has taken up a hydrogen.", "rates": {"about": "Rates are by transition-state theory, from each named method's energies on r²SCAN+rVV10's structures, with a value for each temperature. The spread is the range of the methods' logarithms. rev-vdW-DF2 and optB88-vdW are close kin, so their agreement shows little. Gases are ideal, with their translation, rigid rotation, symmetry number and spin. Calculated vibrations are r²SCAN+rVV10's harmonic ones, of the whole molecule and of the surface's light atoms that it engages. A small imaginary one counts as real, and any under 50 cm⁻¹ is raised to that. Estimated vibrations come from a rule of ours, which turns a gas's rigid motions into soft vibrations and is fitted to calculated ones, so their prefactors are only typical ones. On 919 calculated states, most of them outside that fit, it misses the free energy's thermal part by 12% on average (about 13-fold in a rate at 280 °C), and by far more with bulky ligands, so it's shifted to match a like calculated state where there is one. For a bulky precursor that is bonded or reacting on an insulator's layer, that shift instead comes from fits of ours to how tightly its structure is held, made on about 4,000 calculated states. With each face left out in turn, they miss those states' thermal part by 5% on average (about threefold in a rate at 250 °C). They're less sure in the most crowded states, and at a top that is no saddle. On a conductor's layer the same fits are used, and are less sure, since they were made on insulators. They're corrected there by half of their mean miss on the clean face, for that precursor or else for others. Every site is taken to cover 0.2 nm², to match the calculated one, to ignore its neighbours and to trap each molecule that strikes it while it's empty. Desorption follows from that by detailed balance. “At once” marks a constant over kT/h, about 10¹³ s⁻¹, where this theory fails and no spread is given. A reaction's rate is how fast an unreacted site is converted for good, if that were its only reaction. A product can fall back until its by-product leaves, or until a further step uses it up, which is assumed to take a second. Only the time that a site spends unreacted is counted, so a rate can exceed that step's. A layer's group that leaves as a molecule counts as lost only once it's in the gas. An H atom that splits off an arriving molecule on a metal is assumed not to return. The rate includes the wait for a molecule, so it can't exceed the collisions, and methods that all reach that limit may still differ on the barrier. Tunnelling, other conformers and a weakly bound molecule's free gliding are left out, so the spread isn't the whole error. These are single steps on an ideal face, and not rates of growth.", "celsius": [150, 250, 350], "pressures_Pa": {"precursor": 10, "inhibitor": 100, "co-reactant": 100}}, "surfaces": {"TiN(100)": {"is": "bare TiN(100)", "work_function_eV": {"r²SCAN+rVV10": 2.79}}, "SiO₂": {"is": "amorphous SiO₂ with 4.1 OH per nm²", "note": "This is one patch of 1.5 nm² of one glass, whose sites differ from each other and from other patches'. It has strained small rings, and hollows about 5 Å deep.", "slab's_band_edges_from_the_vacuum_eV": {"r²SCAN+rVV10": {"highest_filled": -8.15, "lowest_empty": -1.93}, "HSE06-D3(BJ)": {"highest_filled": -9.09, "lowest_empty": -1.75}}}}, "precursor_on_the_clean_surfaces": {"SiO₂": {"cell": "1.45 nm², 101 atoms before the gas, 1×1 k-points and 540 eV", "whole_molecule": {"held_by": "no bond or hydrogen bond, going by distances", "shortest_distances_Å": {"its Ru to the face's H": 2.72}, "its_most_stretched_bond": "Ru–C, by 3%", "bader_charge_of_the_bound_molecule_e": 0.1, "binding_energy_eV": {"r²SCAN+rVV10": -1.28, "rev-vdW-DF2": -1.12, "optB88-vdW": -1.56, "HSE06-D3(BJ)": -1.37, "ωB97M-V": -1.41, "spread": "0.44 eV (34%)"}, "vibrations": "calculated"}, "fastest_reaction_by_r²SCAN+rVV10_at_250_C": {"equation": "O–H* + Ru(cymene)(chd) → O–Ru(cymene)(chd·H)*", "doubts": ["Some of these results are doubtful; see the notes after them."], "sort": "addition of the face's O–H to its chd ligand and its Ru", "lengths_at_its_top_Å": {"O–H, parting": 2.16, "H–C, forming": 1.1, "Ru–O, forming": 3.05}, "bader_charge_of_the_gas's_atoms_at_its_end_e": 0.79, "reaction_energy_eV": {"r²SCAN+rVV10": -1.26, "rev-vdW-DF2": -1.03, "optB88-vdW": -1.51, "HSE06-D3(BJ)": -1.16, "ωB97M-V": -1.32, "spread": "0.48 eV (38%)"}, "vibrations": "calculated", "log10_prefactor_per_second_at_250_C": 12.0, "notes_on_the_results": {"doubts": ["By r²SCAN+rVV10 at 250 °C its product mostly falls back, so its rate rests on the assumed further step, and would be higher if that is quicker.", "Its saddle is very loose, or another motion's."]}}, "other_reactions": [{"equation": "O–H* + Ru(cymene)(chd) → O–Ru(chd)(cymene·H)*", "doubts": ["Some of these results are doubtful; see the notes after them."], "notes_on_the_results": {"doubts": ["At 250 °C its product mostly falls back.", "A path with a saddle 0.20 eV lower was passed over, for its poorer product or its other stages.", "Its reaction energy is that of a lower form of the product, to which no way was calculated."]}}, {"equation": "Ru(cymene)(chd) → Ru(cymene)* + chd, with further changes of bonds", "doubts": ["Some of these results are doubtful; see the notes after them."], "notes_on_the_results": {"doubts": ["Its saddle is very loose, or another motion's.", "Bonds other than its own changed too, and the energies include that."]}}]}}, "inhibitor_on_the_clean_surfaces": {"TiN(100)": {"cell": "1.16 nm², 104 atoms before the gas, 3×3 k-points and 510 eV", "whole_molecule": {"held_by": "2 bonds between its N and the face's Ti", "shortest_distances_Å": {"its N to the face's Ti": 2.5}, "its_most_stretched_bond": "Si–N, by 4%", "bader_charge_of_the_bound_molecule_e": -0.07, "binding_energy_eV": {"r²SCAN+rVV10": -1.43, "rev-vdW-DF2": -1.17, "optB88-vdW": -1.4, "spread": "0.26 eV (18%)"}, "vibrations": "calculated", "desorption": {"log10_prefactor_per_second_at_250_C": 20.5, "log10_rate_constant_per_second": {"r²SCAN+rVV10": [4.8, 7.8, 9.8], "rev-vdW-DF2": [7.9, 10.3, 11.9], "optB88-vdW": [5.2, 8.2, 10.1], "spread": [3.1, 2.5, 2.1]}}}, "fastest_reaction_by_r²SCAN+rVV10_at_250_C": {"equation": "SiMe₂(NMe₂)₂ → SiMe₂(NMe₂)* + NMe₂*", "doubts": ["Some of these results are doubtful; see the notes after them."], "sort": "scission of its Si–NMe₂ bond", "lengths_at_its_top_Å": {"Si–N, parting": 2.28}, "bader_charge_of_the_gas's_atoms_at_its_end_e": 0.17, "barrier_eV": {"rev-vdW-DF2": 0.99, "optB88-vdW": 1.02}, "top_eV": {"r²SCAN+rVV10": -0.45, "rev-vdW-DF2": -0.18, "optB88-vdW": -0.37, "spread": "0.27 eV (60%)"}, "reaction_energy_eV": {"r²SCAN+rVV10": -1.52, "rev-vdW-DF2": -1.19, "optB88-vdW": -1.42, "spread": "0.33 eV (22%)"}, "vibrations": "calculated", "log10_prefactor_per_second_at_250_C": 11.1, "notes_on_the_results": {"doubts": ["Its reaction energy is that of a lower form of the product, to which no way was calculated."]}}, "log10_rate_of_the_fastest_reaction_per_site_per_second": {"r²SCAN+rVV10": [-0.4, -0.8, -2.6], "rev-vdW-DF2": [-2.9, -3.6, -5.2], "optB88-vdW": [-1.0, -1.6, -3.3], "spread": [2.5, 2.8, 2.6]}, "other_reactions": [{"equation": "SiMe₂(NMe₂)₂ → C₆H₁₇N₂Si* + H*, by C–H scission, with the H going to the face's N", "r²SCAN+rVV10": {"reaction_energy_eV": -0.26}, "notes_on_the_results": {"doubts": ["At 250 °C its product mostly falls back."]}}, {"equation": "SiMe₂(NMe₂)₂ → C₆H₁₇N₂Si* + H*, by C–H scission, on the face's metal atoms", "r²SCAN+rVV10": {"reaction_energy_eV": -1.25}}]}, "SiO₂": {"cell": "1.45 nm², 101 atoms before the gas, 1×1 k-points and 540 eV", "whole_molecule": {"held_by": "2 hydrogen bonds between its N and the face's H", "shortest_distances_Å": {"its N to the face's H": 1.6}, "bader_charge_of_the_bound_molecule_e": 0.17, "binding_energy_eV": {"rev-vdW-DF2": -1.23, "optB88-vdW": -1.45, "HSE06-D3(BJ)": -1.28, "ωB97M-V": -1.21}, "vibrations": "calculated", "desorption": {"log10_prefactor_per_second_at_250_C": 20.2, "log10_rate_constant_per_second": {"r²SCAN+rVV10": [5.7, 8.5, 10.3], "rev-vdW-DF2": [6.5, 9.1, 10.9], "optB88-vdW": [3.9, 7.0, 9.1], "HSE06-D3(BJ)": [5.9, 8.6, 10.4], "ωB97M-V": [6.7, 11.0]}}}, "fastest_reaction_by_r²SCAN+rVV10_at_250_C": {"equation": "O–H* + SiMe₂(NMe₂)₂ → O–SiMe₂(NMe₂)* + HNMe₂", "sort": "exchange of its NMe₂ with the face's O–H", "lengths_at_its_top_Å": {"O–H, parting": 1.95, "H–N, forming": 1.02, "Si–O, forming": 2.2}, "barrier_eV": {"r²SCAN+rVV10": 0.5, "rev-vdW-DF2": 0.55, "optB88-vdW": 0.45, "HSE06-D3(BJ)": 0.6, "ωB97M-V": 0.35, "spread": "0.25 eV (50%)"}, "top_eV": {"r²SCAN+rVV10": -0.8, "rev-vdW-DF2": -0.68, "optB88-vdW": -0.99, "HSE06-D3(BJ)": -0.69, "ωB97M-V": -0.86, "spread": "0.31 eV (39%)"}, "desorption_barrier_of_the_by_product_eV": {"r²SCAN+rVV10": 0.41, "rev-vdW-DF2": 0.37, "optB88-vdW": 0.54, "HSE06-D3(BJ)": 0.41, "ωB97M-V": 0.45, "spread": "0.17 eV (41%)"}, "vibrations": "calculated", "log10_prefactor_per_second_at_250_C": 11.3}, "log10_rate_of_the_fastest_reaction_per_site_per_second": {"r²SCAN+rVV10": [3.6, 2.3, 1.4], "rev-vdW-DF2": [2.3, 1.2, 0.4], "optB88-vdW": [4.6, 4.1, 2.9], "HSE06-D3(BJ)": [2.3, 1.2, 0.4], "ωB97M-V": [4.4, 2.9, 1.8], "spread": [2.3, 2.9, 2.5]}}}, "inhibitor_layers": {"TiN(100)": {"form": "a layer of SiC₄H₁₂N and C₂H₆N from SiMe₂(NMe₂)₂, held by Si–N and N–Ti bonds (SiMe₂(NMe₂)₂ → SiC₄H₁₂N* + C₂H₆N*)", "molecules_in_the_cell": 2, "molecules_per_nm2": 1.1, "height_Å": 4.0, "bonds_to_the_face_of_its_largest_fragment": {"Si–N": {"for_each_molecule": 1.0, "mean_Å": 1.73}, "N–Ti": {"for_each_molecule": 1.0, "mean_Å": 2.36}}, "share_of_the_face_hidden_from_above": 0.72, "widest_opening_from_above_Å": 2.9, "widest_opening_with_one_missing_Å": 9.0, "energy_of_adding_the_first_eV": {"r²SCAN+rVV10": -1.53, "rev-vdW-DF2": -1.19, "optB88-vdW": -1.41, "spread": "0.34 eV (22%)"}, "loss_by_heat": {"equation": "C₄H₁₂NSi* → CH₃* + C₃H₉NSi*", "doubts": ["Only the scission of one of each molecule's Si–C bonds was searched. Its other bonds may part far sooner.", "Some of these results are doubtful; see the notes after them."], "top_eV": {"r²SCAN+rVV10": 1.71, "rev-vdW-DF2": 1.73, "optB88-vdW": 1.75, "spread": "0.04 eV (2%)"}, "reaction_energy_eV": {"r²SCAN+rVV10": 1.44, "rev-vdW-DF2": 1.49, "optB88-vdW": 1.44, "spread": "0.05 eV (3%)"}, "vibrations": "calculated and estimated", "log10_rate_of_crossing_its_top_per_molecule_per_second": {"r²SCAN+rVV10": [-3.3, -0.7], "rev-vdW-DF2": [-7.4, -3.5, -0.9], "optB88-vdW": [-3.6, -1.0]}, "notes_on_the_results": {"doubts": ["By r²SCAN+rVV10 at 250 °C its product mostly falls back, so its rate of crossing is an upper limit on its decomposing by this path.", "In C₄H₁₂NSi* → CH₃* + C₃H₉NSi* nothing was followed to the gas. Its products lie where the path ended, which may be far above their lowest places. So the molecule may decompose nearly as fast as it crosses that top."]}}, "loss_by_H₂": {"equation": "C₄H₁₂NSi* + H₂ → C₄H₁₃NSi + H*", "top_eV": {"r²SCAN+rVV10": 2.3, "rev-vdW-DF2": 2.22, "optB88-vdW": 2.23, "spread": "0.08 eV (3%)"}, "reaction_energy_with_the_by_product_in_the_gas_eV": {"r²SCAN+rVV10": 2.09, "rev-vdW-DF2": 1.86, "optB88-vdW": 2.05, "spread": "0.23 eV (11%)"}, "vibrations": "calculated", "log10_rate_per_molecule_per_second": {"r²SCAN+rVV10": [-24.6, -19.1, -15.4], "rev-vdW-DF2": [-23.7, -14.8], "optB88-vdW": [-23.7, -14.8]}, "notes_on_the_results": {"doubts": ["Bonds other than its own changed too, and the energies include that."]}}}, "SiO₂": {"form": "a layer of SiC₄H₁₂N from SiMe₂(NMe₂)₂, held by Si–O bonds, in place of some of the face's H (SiMe₂(NMe₂)₂ + H* → SiC₄H₁₂N* + C₂H₇N)", "molecules_in_the_cell": 3, "molecules_per_nm2": 2.1, "bonds_to_the_face": {"Si–O": {"for_each_molecule": 1.0, "mean_Å": 1.68}}, "share_of_the_face_hidden_from_above": 0.74, "widest_opening_from_above_Å": 4.0, "widest_opening_with_one_missing_Å": 6.1, "face's_protons_left_in_the_cell": {"O–H": 3}, "energy_of_adding_the_first_eV": {"r²SCAN+rVV10": -1.47, "rev-vdW-DF2": -1.4, "optB88-vdW": -1.56, "HSE06-D3(BJ)": -1.49, "ωB97M-V": -1.41, "spread": "0.16 eV (11%)"}, "loss_by_heat": {"equation": "C₄H₁₂NOSi* + H* → C₄H₁₃NOSi", "doubts": ["Some of these results are doubtful; see the notes after them."], "top_eV": {"r²SCAN+rVV10": 2.06, "rev-vdW-DF2": 1.89, "optB88-vdW": 1.96, "HSE06-D3(BJ)": 2.03, "ωB97M-V": 2.03, "spread": "0.17 eV (8%)"}, "reaction_energy_with_the_by_product_in_the_gas_eV": {"r²SCAN+rVV10": 2.52, "rev-vdW-DF2": 2.26, "optB88-vdW": 2.59, "HSE06-D3(BJ)": 2.54, "ωB97M-V": 2.56, "spread": "0.33 eV (13%)"}, "vibrations": "calculated", "log10_rate_per_molecule_per_second": {"r²SCAN+rVV10": [-11.2, -6.6], "rev-vdW-DF2": [-9.2, -4.9, -2.0], "optB88-vdW": [-10.5, -5.7, -2.6], "HSE06-D3(BJ)": [-10.9, -6.3, -3.2], "ωB97M-V": [-10.9, -6.3, -3.2]}, "notes_on_the_results": {"doubts": ["Another proposed path, which might be lower, came to nothing in DFT.", "A path with a saddle 0.22 eV lower was passed over, for its poorer product or its other stages.", "The layer is crowded, in that its weakest molecule gains 0.5 eV less than a lone one in r²SCAN+rVV10. Any one molecule's loss can relieve that, so a fast loss may only thin the layer."]}}, "loss_by_H₂": {"equation": "C₄H₁₂NSi* + H₂ → C₄H₁₃NSi + H*", "doubts": ["Some of these results are doubtful; see the notes after them."], "top_eV": {"r²SCAN+rVV10": 2.58, "rev-vdW-DF2": 2.46, "optB88-vdW": 2.59, "HSE06-D3(BJ)": 2.54, "ωB97M-V": 2.76, "spread": "0.30 eV (12%)"}, "reaction_energy_with_the_by_product_in_the_gas_eV": {"r²SCAN+rVV10": 1.38, "rev-vdW-DF2": 1.21, "optB88-vdW": 1.52, "HSE06-D3(BJ)": 1.34, "ωB97M-V": 1.49, "spread": "0.31 eV (22%)"}, "vibrations": "calculated", "log10_rate_per_molecule_per_second": {"r²SCAN+rVV10": [-27.7, -21.8, -17.7], "rev-vdW-DF2": [-26.4, -20.7, -16.8], "optB88-vdW": [-27.9, -21.9, -17.8], "HSE06-D3(BJ)": [-27.3, -21.4, -17.4], "ωB97M-V": [-30.0, -23.6, -19.2], "spread": [3.6, 2.9, 2.4]}, "notes_on_the_results": {"doubts": ["The layer is crowded, in that its weakest molecule gains 0.5 eV less than a lone one in r²SCAN+rVV10. Any one molecule's loss can relieve that, so a fast loss may only thin the layer."]}}}}, "precursor_on_a_full_layer": {"TiN(100)": {"note": "These take the layer as given, though r²SCAN+rVV10 doesn't show it to stay at 350 °C.", "cell": "1.78 nm², with 214 atoms in the slab and its layer, 2×2 k-points and a cutoff of 510 eV", "whole_molecule": {"held_by": "no bond or hydrogen bond, going by distances", "shortest_distances_Å": {"its H to the face's Ti": 2.97}, "height_of_its_Ru_above_the_undisturbed_layer's_highest_heavy_atom_Å": 2.9, "bader_charge_of_the_bound_molecule_e": -0.03, "binding_energy_eV": {"r²SCAN+rVV10": -0.84, "rev-vdW-DF2": -0.7, "optB88-vdW": -1.02, "spread": "0.32 eV (38%)"}, "vibrations": "estimated", "desorption": {"log10_rate_constant_per_second": {"r²SCAN+rVV10": [10.2, 11.9, 13.0], "rev-vdW-DF2": [11.9, "at once", "at once"], "optB88-vdW": [8.1, 10.2, 11.6], "spread": [null, null]}}}, "fastest_reaction_by_r²SCAN+rVV10_at_250_C": {"equation": "Ru(cymene)(chd) → Ru(cymene)* + chd*", "doubts": ["Some of these results are doubtful; see the notes after them."], "sort": "scission of its Ru–chd bond", "lengths_at_its_top_Å": {"Ru–C, parting": 2.16}, "barrier_eV": {"r²SCAN+rVV10": 2.19, "rev-vdW-DF2": 2.39, "optB88-vdW": 2.23, "spread": "0.20 eV (9%)"}, "reaction_energy_eV": {"r²SCAN+rVV10": 0.23, "rev-vdW-DF2": 0.47, "optB88-vdW": -0.11, "spread": "0.58 eV (252%)"}, "vibrations": "estimated", "log10_prefactor_per_second_at_250_C": 10.9, "notes_on_the_results": {"doubts": ["Its saddle wasn't followed down to the reactants and the products.", "Other bonds changed too, or an inhibitor was pushed up, and the energies include that."]}}, "log10_rate_of_the_fastest_reaction_per_site_per_second": {"r²SCAN+rVV10": [-20.8, -17.7, -15.5], "rev-vdW-DF2": [-24.9, -21.0, -18.2], "optB88-vdW": [-19.2, -16.3, -14.4], "spread": [5.7, 4.7]}}, "SiO₂": {"cell": "1.45 nm², with 152 atoms in the slab and its layer, 1×1 k-points and a cutoff of 540 eV", "doubts": ["Some of these results are doubtful; see the notes after them."], "not_searched": ["The clean face's reaction O–H* + Ru(cymene)(chd) → O–Ru(chd)(cymene·H)* wasn't searched here."], "whole_molecule": {"held_by": "no bond or hydrogen bond, going by distances", "shortest_distances_Å": {"its H to an inhibitor's H": 2.19}, "height_of_its_Ru_above_the_undisturbed_layer's_highest_heavy_atom_Å": 1.8, "bader_charge_of_the_bound_molecule_e": 0.01, "binding_energy_eV": {"r²SCAN+rVV10": -0.83, "rev-vdW-DF2": -0.73, "optB88-vdW": -1.17, "HSE06-D3(BJ)": -0.86, "ωB97M-V": -1.08, "spread": "0.44 eV (53%)"}, "vibrations": "estimated", "desorption": {"log10_rate_constant_per_second": {"r²SCAN+rVV10": [10.3, 12.0, 13.1], "rev-vdW-DF2": [11.5, 13.0, "at once"], "optB88-vdW": [6.3, 8.7, 10.4], "HSE06-D3(BJ)": [10.1, 12.9], "ωB97M-V": [7.4, 9.6, 11.1]}}}, "fastest_reaction_by_r²SCAN+rVV10_at_250_C": {"equation": "[C₄H₁₂NSi]* + Ru(cymene)(chd) → [C₄H₁₂NSi]Ru(cymene)* + chd, where the inhibitor's group is in square brackets", "sort": "an attack at a lone pair of the inhibitor's N", "vibrations": "estimated", "notes_on_the_results": {"doubts": ["Its energy rises all the way to its products, with no transition state.", "In the learned potential its products didn't keep the equation's bonds while they lay together on the surface, so only their energy apart is given."]}}, "log10_rate_of_the_fastest_reaction_per_site_per_second": {"rev-vdW-DF2": [-26.9, -21.1, -17.2], "optB88-vdW": [-22.1, -19.5, -15.8], "HSE06-D3(BJ)": [-26.7, -21.0, -17.1], "ωB97M-V": [-20.1, -19.5, -17.4]}, "other_reactions": [{"equation": "O–H* + Ru(cymene)(chd) → O–Ru(cymene)(chd·H)*", "doubts": ["Some of these results are doubtful; see the notes after them."], "notes_on_the_results": {"doubts": ["At 250 °C its product mostly falls back.", "Its saddle wasn't followed down to the reactants and the products."]}}], "notes_on_the_results": {"doubts": ["D3's coefficients for Ru switch near these structures, by a step of about 0.12 eV for each such atom, so HSE06-D3(BJ)'s values are less sure."]}}}, "precursor_on_a_layer_with_one_molecule_missing": {"TiN(100)": {"note": "These take the layer as given, though r²SCAN+rVV10 doesn't show it to stay at 350 °C.", "cell": "1.78 nm², with 187 atoms in the slab and its layer, 2×2 k-points and a cutoff of 510 eV", "whole_molecule": {"held_by": "no bond or hydrogen bond, going by distances", "shortest_distances_Å": {"its H to the face's Ti": 2.42}, "height_of_its_Ru_above_the_undisturbed_layer's_highest_heavy_atom_Å": 1.4, "bader_charge_of_the_bound_molecule_e": -0.1, "binding_energy_eV": {"r²SCAN+rVV10": -1.36, "rev-vdW-DF2": -1.13, "optB88-vdW": -1.49, "spread": "0.36 eV (26%)"}, "vibrations": "estimated", "desorption": {"log10_rate_constant_per_second": {"r²SCAN+rVV10": [4.0, 6.9, 8.8], "rev-vdW-DF2": [6.9, 9.2, 10.7], "optB88-vdW": [2.6, 5.7, 7.8], "spread": [4.3, 3.5, 2.9]}}}, "fastest_reaction_by_r²SCAN+rVV10_at_250_C": {"equation": "Ru(cymene)(chd) → Ru(cymene)* + chd*", "sort": "scission of its Ru–chd bond", "lengths_at_its_top_Å": {"Ru–C, parting": 3.16}, "reaction_energy_eV": {"r²SCAN+rVV10": -1.99, "rev-vdW-DF2": -1.65, "optB88-vdW": -2.13, "spread": "0.48 eV (24%)"}, "vibrations": "estimated", "log10_prefactor_per_second_at_250_C": 14.2}}, "SiO₂": {"cell": "1.45 nm², with 135 atoms in the slab and its layer, 1×1 k-points and a cutoff of 540 eV", "not_searched": ["The clean face's reaction O–H* + Ru(cymene)(chd) → O–Ru(chd)(cymene·H)* wasn't searched here."], "whole_molecule": {"held_by": "no bond or hydrogen bond, going by distances", "shortest_distances_Å": {"its C to an inhibitor's H": 2.71}, "height_of_its_Ru_above_the_undisturbed_layer's_highest_heavy_atom_Å": 0.0, "bader_charge_of_the_bound_molecule_e": 0.02, "binding_energy_eV": {"r²SCAN+rVV10": -0.95, "rev-vdW-DF2": -0.85, "HSE06-D3(BJ)": -1.04}, "vibrations": "estimated", "desorption": {"log10_rate_constant_per_second": {"r²SCAN+rVV10": [8.9, 10.9, 12.2], "rev-vdW-DF2": [10.1, 12.9], "optB88-vdW": [4.8, 7.5], "HSE06-D3(BJ)": [7.9, 10.0, 11.5]}}}, "fastest_reaction_by_r²SCAN+rVV10_at_250_C": {"equation": "O–H* + Ru(cymene)(chd) → O–Ru(cymene)(chd·H)*", "doubts": ["Some of these results are doubtful; see the notes after them."], "sort": "addition of the face's O–H to its chd ligand and its Ru", "lengths_at_its_top_Å": {"O–H, parting": 1.44, "H–C, forming": 1.36, "Ru–O, forming": 3.38}, "reaction_energy_eV": {"r²SCAN+rVV10": -0.28, "rev-vdW-DF2": -0.09, "optB88-vdW": -0.72, "HSE06-D3(BJ)": -0.26, "spread": "0.63 eV (225%)"}, "vibrations": "estimated", "log10_prefactor_per_second_at_250_C": 12.3, "notes_on_the_results": {"doubts": ["By r²SCAN+rVV10 at 250 °C its product mostly falls back, so its rate rests on the assumed further step, and would be higher if that is quicker.", "The search met a form of the layer that lies 0.30 eV below the one that it was given, and its energies count from that."]}}, "other_reactions": [{"doubts": ["Some of these results are doubtful; see the notes after them."], "notes_on_the_results": {"doubts": ["Its top is a constrained structure, and no saddle.", "Its top is a structure with its bonds held at the far end of the learned potential's path, which was still rising there.", "The path was still rising at its top, so the true one may be higher, unless that rise was only the springs' strain.", "In the learned potential its products didn't keep the equation's bonds while they lay together on the surface, so only their energy apart is given.", "The search met a form of the layer that lies 0.30 eV below the one that it was given, and its energies count from that.", "Other bonds changed too, or an inhibitor was pushed up, and the energies include that."]}}], "notes_on_the_results": {"doubts": ["The search met a form of the layer that lies 0.30 eV below the one that it was given, and its energies count from that."]}}}, "run_times": {"about": "Measured hours of all the calculations that this pair draws on, most of which other records share. A card is a GPU.", "programs": ["dft", "dft", "PET-MAD-S 1.6.0", "dft-python", "simple-dftd3 1.7"], "r²SCAN+rVV10": {"core_hours": 2747.94}, "rev-vdW-DF2": {"core_hours": 169.18}, "optB88-vdW": {"core_hours": 188.52}, "HSE06-D3(BJ)": {"core_hours": 40.8, "card_hours": 0.15}, "ωB97M-V": {"core_hours": 105.09, "card_hours": 0.31}, "searches, and other runs": {"core_hours": 1044.6, "card_hours": 0.43}}}